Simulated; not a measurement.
{"formula": "TaV6Al", "space_group": "Amm2", "property": "orbital make-up of the electronic states", "method": {"name": "r²SCAN, with Löwdin's projections of the states", "program": "our DFT code", "known_error": "In our tests on 61 crystals, our DFT code and VASP agreed within 0.05 eV on a centre and 1 point on a share nine times in ten, but another choice of orbitals often changes a share by 10 to 60% of itself, and typically moves a centre by 0.1 eV, or by 0.3 for an early metal's d and 0.7 for a metal's p."}, "notes": ["Our DFT code projects the states on free atoms' orbitals, made orthogonal by Löwdin's method, and our own script averages over energy, so counts and shares are approximate.", "A shell's centre is the mean energy of the middle 80% of its filled states, over all its element's atoms, and its marks are the means around their 10% and 90% points. Its count includes its share of the bonds, so a formally empty shell has one too.", "Energies are from the Fermi level, and states are counted down to −17 eV. A shell may have gaps between its marks, so its centre is a mean and needn't be a level. Weight in a distant band can pull a mark far out, and the centre too.", "Densities of states are of both spins, and are converged to about 5%, except beside narrow peaks and in dips. Those at the Fermi level are averaged over about 0.1 eV, so beside a steep edge they take in its tail.", "The rest of the states lies in shells that aren't named, such as most elements' outer s, or in no orbital, as between the atoms. Most metals' empty p shells aren't projected on, so their neighbours' counts and shares take in part of that weight.", "These states are calculated without spin–orbit coupling, which would split Ta 5d."], "caution": "The crystal's structure or ground state is in some doubt; see the notes after the results.", "values": {"filled_shells": {"Ta 5d": {"electrons_per_atom": 4.2, "centre_eV": -2.0, "lower_mark_eV": -3.7, "upper_mark_eV": -0.6}, "V 3d": {"electrons_per_atom": 4.0, "centre_eV": -1.42, "lower_mark_eV": -3.1, "upper_mark_eV": -0.3}, "Al 3p": {"electrons_per_atom": 2.7, "centre_eV": -2.71, "lower_mark_eV": -4.8, "upper_mark_eV": -0.7}}, "states_at_the_fermi_level_per_eV_per_atom": 1.05, "mean_states_per_eV_per_atom_in_ranges_from_the_fermi_level": {"−1.5 to 0 eV": 1.49, "−0.3 to 0 eV": 1.06, "0 to 0.3 eV": 1.03, "0 to 1.5 eV": 0.84}, "shares_at_the_fermi_level_percent": {"V 3d": 78, "Ta 5d": 9, "Al 3p": 3, "the rest": 10}, "states_at_the_fermi_level_per_eV_per_atom_of_its_element": {"Ta 5d": 0.72, "V 3d": 1.09, "Al 3p": 0.28}}, "structure": {"cell": {"a": 4.227, "b": 6.162, "c": 8.717}, "sites": [["Ta", "2a", 0, 0, 0], ["V", "2a", 0, 0, 0.4799], ["V", "2b", 0.5, 0, 0.7395], ["V", "4d", 0, 0.2206, 0.7387], ["V", "4e", 0.5, 0.2404, 0.4918], ["Al", "2b", 0.5, 0, 0.2401]], "relaxed_in": "r²SCAN", "starting_structure": "a calculated one from the Alexandria database"}, "ground_state": {"method": "r²SCAN", "program": "our DFT code", "energy_above_hull_meV_per_atom": 109, "magnetic_order": "antiferromagnetic", "kind_of_order_is_decided_in_this_method": false}, "notes_on_the_results": {"notes": ["Within 1.5 eV of the Fermi level the density of states, per eV and atom and averaged over about 0.1 eV, is highest (2.06) at −1.05 eV. It stays above half of that from −1.63 to +0.03 eV, which reaches beyond those 1.5 eV. Within 1.5 eV of the Fermi level it is lowest (0.55) at +0.50 eV.", "The remaining notes are on the crystal's structure and ground state.", "The magnetic order is undecided, since the lowest states are too close to rank with confidence. DFT often gives a metal weak moments that the real one lacks, so this one's may not be real."]}, "run_times": {"this_property": ["Our DFT code, r²SCAN single point with density of states (8 atoms, 441 k-points, 2,704-point k-mesh for the density of states, spin-polarised): 2.2 min on 16 vCPUs (AMD EPYC)."]}}